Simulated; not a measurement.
{"formula": "SrCa3Hf4O12", "space_group": "Pm", "property": "point defect", "of": {"defect": "Ca on Sr's site"}, "method": {"name": "DD-RSH-CAM supercell at one k-point, with the atoms held where r²SCAN left them after a search in PBEsol, and corrected for its size", "program": "VASP 6.6.1, with our DFT code for the band gap and the permittivities, and pydefect 0.10.1 for the correction"}, "notes": ["Charges from +2 to −2 were calculated, in a supercell of 80 atoms whose images lie 11.2 Å apart. There, at one mean-value k-point, away from Γ, VASP relaxed 17 defect structures with PBEsol, and then, with r²SCAN, the best at each charge that the defect held. A relaxation stops, often at its first step in the second functional, once it is predicted to gain under 4 meV more in the first or 8 meV in the second, and that gain is counted. One that runs out of steps may have up to 50 meV left. The size correction (after Kumagai and Oba) uses a static permittivity of 24 to 37 by axis.", "An electron that might trap itself beside it wasn't sought. This Ca has no valence electron left to give once the defect's charge is 0, so at +2 the further holes are on the host's atoms. Only the nearest neighbours are listed, so longer bonds may be left out.", "The remaining notes are on the crystal's structure and ground state.", "The gap in r²SCAN is typically 20 to 30% too narrow, by our tests."], "caution": "Some of these results are doubtful; see the notes after them.", "structure": {"cell": {"a": 5.61, "b": 8.022, "c": 5.752, "beta": 89.91}, "sites": [["Sr", "1a", -0.0015, 0, -0.0039], ["Ca", "1a", 0.4754, 0, 0.5063], ["Ca", "1b", 0.4986, 0.5, 0.415], ["Ca", "1b", 0.9782, 0.5, 0.9064], ["Hf", "2c", 0.4884, 0.2531, 0.9591], ["Hf", "2c", 0.9896, 0.2522, 0.4565], ["O", "1a", 0.5664, 0, 0.9201], ["O", "1a", 0.8894, 0, 0.4405], ["O", "1b", 0.0891, 0.5, 0.4894], ["O", "1b", 0.3858, 0.5, 1.0015], ["O", "2c", 0.1965, 0.2093, 0.7491], ["O", "2c", 0.2914, 0.1982, 0.2582], ["O", "2c", 0.6947, 0.3063, 0.6648], ["O", "2c", 0.7904, 0.3024, 0.1591]], "relaxed_in": "r²SCAN", "starting_structure": "a calculated one from the Materials Project"}, "values": {"host_band_gap_eV": 7.51, "stable_charges": null, "transition_levels": [{"charges": "+2/+1", "above_valence_band_eV": null, "below_conduction_band_eV": null}, {"charges": "+1/0", "above_valence_band_eV": null, "below_conduction_band_eV": null}]}, "ground_state": {"method": "r²SCAN", "program": "our DFT code", "energy_above_hull_meV_per_atom": 8, "magnetic_order": "none"}, "notes_on_the_results": {"notes": ["VASP then ran DD-RSH-CAM on three of the defect's structures and on the perfect cell, with the atoms held. Those are the states that were stable in r²SCAN or might become so, and the hybrid hasn't tested any other charge. The valence-band top is the perfect cell's highest level, moved by r²SCAN's step from its k-point to the true top, and the gap of 7.5 eV is DD-RSH-CAM's by our DFT code. These values leave out spin–orbit coupling, which narrows the ground state's gap by 0.08 eV. DD-RSH-CAM's share of exact exchange falls from 100% at short range to 24% at long range, which is the inverse of the crystal's electronic permittivity, and is half way between at 0.3 Å. Where a band edge is made of d levels whose shell isn't full, DD-RSH-CAM's gap can be far too wide: by 1 to 3 eV in the monoxides from MnO to NiO (Liu et al., 2020, J. Phys.: Condens. Matter 32, 015502). In our tests it is 0.7 eV too wide in TiO₂, whose shell is empty, and in LiCoO₂, whose cobalt has no moment, it is 6.5 eV where HSE06 gives 4.2.", "The study in r²SCAN has these doubts. A hole traps itself beside it by 0.72 eV, and in the perfect crystal by 0.72 eV, so the defect hardly binds it, and the energy and levels at a charge of +1 aren't counted. The hybrid ran only on its structures, so a level beside a charge of +1 isn't settled here either.", "As the Fermi level rises through the gap, the defect's charge seems to go from +2 to +1, then 0. (+2/+1) isn't settled, and came out 1.28 eV above the valence-band top and 6.23 eV below the conduction-band bottom. (+1/0) isn't settled, and came out 1.52 eV above the valence-band top and 5.99 eV below the conduction-band bottom. No negative state was found to be stable in the gap.", "Counting from the valence-band top, the study from r²SCAN's energies, in HSE06's gap of 6.1 eV, has (+1/0) at 0.72 eV. That puts (+1/0) 5.35 eV below HSE06's conduction-band bottom. That study's energy at a charge of +1 isn't plain r²SCAN's, whose self-interaction tends to spread a carrier. The trapped hole's energy is taken from its orbital, as calculated in the same structure without that carrier. Not all of that study's levels are settled.", "At a charge of 0, it has 8 O at 2.38 to 2.89 Å, where Sr had 8 O at 2.46 to 2.85 Å. At a charge of +1, with one unpaired electron and 79% of the atoms' spin on one O, it has 8 O at 2.38 to 2.89 Å, where Sr had 8 O at 2.46 to 2.85 Å. At a charge of +2, it has 8 O at 2.28 to 3.01 Å, where Sr had 8 O at 2.46 to 2.85 Å, and lies 0.4 Å off the site, and one O atom has moved 1.2 Å off its site, and two O have formed a bond of 1.53 Å.", "At a charge of +2, DD-RSH-CAM leaves a force of 1.4 eV/Å, net of any in the perfect cell, on an atom, so that state might gain up to some tenths of an eV by relaxing. With self-interaction taken out, the study in r²SCAN traps a hole 0.72 eV from the valence-band top, at a charge of +1. Methods can differ by half an eV or more on such a carrier, even on one structure."], "on_the_method": {"known_error": "This sort of defect wasn't checked systematically, but donors' levels deeper than 0.1 eV were 0.4 eV from measured ones on average, and anion vacancies' 0.2 eV."}}, "run_times": {"this_property": ["Our DFT code, r²SCAN DFPT permittivity and Born charges with their ground state (20 atoms, 36 k-points, further k-points of its own for the field's response): 36 s on 16 vCPUs (Intel Xeon).", "Our DFT code, RPA@r²SCAN dielectric matrix at one q-point with its ground state (20 atoms, 2 k-points, 1,080 empty bands, 150 eV screening cutoff): 28 s on 16 vCPUs (Intel Xeon).", "Our DFT code, DD-RSH-CAM single point (20 atoms, 24 k-points): 2.3 min on 16 vCPUs (Intel Xeon).", "Our DFT code, DD-RSH-CAM's screened stand-in single point with band energies (20 atoms, 24 k-points, bands at 1 k-point): 1.7 min on 16 vCPUs (Intel Xeon).", "Our DFT code, r²SCAN single point (20 atoms, 36 k-points): 23 s on 4 vCPUs (Intel Xeon).", "Our DFT code, HSE06 single point with band energies (20 atoms, 24 k-points, bands at 1 k-point): 90 s on 16 vCPUs (Intel Xeon).", "Our DFT code, r²SCAN single point with band energies (20 atoms, 84 k-points, bands at 4 k-points): 39 s on 4 vCPUs (Intel Xeon).", "Our DFT code, r²SCAN DFPT Γ-point phonons, permittivity and Born charges with their ground state (20 atoms, 36 k-points, further k-points of its own for the field's response): 93 s on 16 vCPUs (AMD EPYC).", "pydefect, finite-size charge corrections, 25 runs: 1 to 4 s each on 4 vCPUs (AMD EPYC), summing to 60 s.", "Its runs, timed or not, include those on the perfect crystal, and the semilocal search for the defect's structures."]}}